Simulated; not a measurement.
{"formula": "TlF3", "space_group": "Pnma", "property": "Seebeck coefficient against doping and temperature", "of": {"carriers": "electrons"}, "method": {"name": "Boltzmann equation at a constant relaxation time, on r²SCAN's bands with spin–orbit coupling", "program": "Our DFT code and BoltzTraP2 26.3.1", "known_error": "In our only tests with gaps over 1 eV in r²SCAN, on three oxides and TiCoSb, whose gaps reach 2.2 eV, it fell short of all 14 measured coefficients, typically by a third."}, "notes": ["BoltzTraP2 interpolated the bands from 134 k-points that symmetry leaves distinct, and misses further points near the edges by about 1 meV.", "Each mass is that of one parabolic band with as many electrons and the same conductivity or Seebeck coefficient.", "The values without an axis are for grains of all orientations side by side.", "While one sign of carrier conducts, the coefficient depends on how the relaxation time changes with energy, and not on its length. The second set of values has scattering in proportion to the density of states, which in doped crystals missed measurements by more, nearly always falling short, and sometimes had the wrong sign.", "The highest power factor is sought among the dopings of 10¹⁷ to 10²¹ per cm³ that give the coefficient the carriers' own sign, and leave the Fermi level within 0.5 eV of the gap.", "Doping only moves the Fermi level in the static crystal's bands, which is crude at 10²¹ per cm³. Phonon drag and polarons are left out, and whether the crystal can be so doped or so heated isn't calculated.", "The remaining notes are on the crystal's structure and ground state.", "The gap of a halide in r²SCAN is typically 25 to 35% too narrow, by our tests."], "caution": "Some of these results are doubtful; see the notes after them.", "values": {"net_doping_per_cm3": [1e+18, 1e+19, 1e+20, 1e+21], "seebeck_coefficient_microvolt_per_K": {"300 K": [-348, -163, -46, null], "600 K": [-438, -245, -89, null], "900 K": [-492, -297, -124, null]}, "seebeck_coefficient_with_scattering_by_density_of_states_microvolt_per_K": {"300 K": [-298, -124, -26, null], "600 K": [-388, -198, -55, null], "900 K": [-440, -246, -83, null]}, "seebeck_coefficient_by_axis_microvolt_per_K": {"a": {"300 K": [-347, -163, -46, null], "600 K": [-438, -245, -88, null], "900 K": [-492, -296, -124, null]}, "b": {"300 K": [-348, -163, -46, null], "600 K": [-438, -245, -89, null], "900 K": [-492, -297, -125, null]}, "c": {"300 K": [-348, -164, -46, null], "600 K": [-438, -245, -89, null], "900 K": [-492, -297, -125, null]}}, "conductivity_over_relaxation_time_1e18_per_ohm_m_s": {"300 K": [0.086, 0.85, 7.8, null], "600 K": [0.083, 0.82, 7.7, null], "900 K": [0.08, 0.79, 7.5, null]}, "conductivity_over_relaxation_time_by_axis_1e18_per_ohm_m_s": {"a": {"300 K": [0.087, 0.86, 7.8, null], "600 K": [0.083, 0.83, 7.7, null], "900 K": [0.08, 0.8, 7.5, null]}, "b": {"300 K": [0.086, 0.85, 7.8, null], "600 K": [0.083, 0.83, 7.7, null], "900 K": [0.08, 0.8, 7.5, null]}, "c": {"300 K": [0.084, 0.83, 7.7, null], "600 K": [0.082, 0.81, 7.6, null], "900 K": [0.079, 0.78, 7.4, null]}}, "fermi_level_above_the_conduction_band_bottom_eV": {"300 K": [-0.04, 0.04, 0.23, null], "600 K": [-0.13, 0.0, 0.22, null], "900 K": [-0.25, -0.06, 0.2, null]}, "conductivity_mass_in_electron_masses": {"300 K": [0.33, 0.33, 0.36, null], "600 K": [0.34, 0.34, 0.37, null], "900 K": [0.35, 0.36, 0.38, null]}, "seebeck_mass_in_electron_masses": {"300 K": [0.32, 0.32, 0.33, null], "600 K": [0.32, 0.33, 0.34, null], "900 K": [0.33, 0.33, 0.34, null]}, "highest_power_factor_over_relaxation_time_1e10_W_per_m_K2_s": {"300 K": 2.3, "600 K": 6.4, "900 K": 12}, "doping_at_that_power_factor_per_cm3": {"300 K": 2e+19, "600 K": 4e+19, "900 K": 9e+19}, "seebeck_coefficient_at_that_power_factor_microvolt_per_K": {"300 K": -134, "600 K": -135, "900 K": -134}, "gap_of_these_bands_eV": 2.0}, "structure": {"cell": {"a": 5.908, "b": 7.023, "c": 4.828}, "sites": [["Tl", "4c", 0.1296, 0.25, 0.04], ["F", "4c", 0.464, 0.25, 0.8682], ["F", "8d", 0.1627, 0.5675, 0.8405]], "relaxed_in": "r²SCAN", "starting_structure": "a measured one from the Crystallography Open Database"}, "ground_state": {"method": "r²SCAN", "program": "our DFT code", "energy_above_hull_meV_per_atom": 0, "magnetic_order": "none"}, "notes_on_the_results": {"notes": ["The bands have a gap of 2.00 eV, against a gap of 1.98 eV without spin–orbit coupling.", "Within 0.3 eV of their bottom, the conduction bands have minima at Γ (one valley).", "A null Seebeck coefficient at one doping is where the Fermi level would lie over 0.5 eV beyond the gap, which wasn't calculated.", "The remaining notes are on the crystal's structure and ground state.", "Only estimates put some other structures of this formula higher, so one may still be lower. They rest partly on a stored DFT result in VASP's r²SCAN, shifted by a fit to the scale of our DFT code's r²SCAN, and partly on a structure that a learned potential relaxed, and DFT didn't."]}, "run_times": {"this_property": ["Our DFT code, r²SCAN+SOC single point with band energies, 3 runs (16 atoms, 48 k-points): from 12 s (bands at 29 k-points) to 23 s (bands at 100 k-points) on 16 vCPUs (AMD EPYC), summing to 52 s.", "BoltzTraP2, band interpolation and Boltzmann transport (16 atoms, 23 bands, 134 irreducible k-points): 6 s on 4 vCPUs (AMD EPYC).", "BoltzTraP2, band interpolation and search for valleys (16 atoms, 23 bands, 134 irreducible k-points): 3 s on 4 vCPUs (AMD EPYC).", "Together these used 14 vCPU-minutes."]}}